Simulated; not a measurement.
{"formula": "Co3MnSe4", "space_group": "P-43m", "property": "piezoelectric response", "method": {"name": "r²SCAN+U (U = 2.3 eV on Co and 1.7 eV on Mn), from the Berry phases and stresses of strained cells, the Born charges and the vibrations at Γ, at 0 K, with those charges from Berry phases, and with the electronic permittivity in PBEsol+U (U = 3.32 eV on Co and 3.9 eV on Mn), in its magnetic order and averaged over that order's domains", "program": "dft", "known_error": "In our tests of r²SCAN on three crystals like wurtzite, d₃₃ was 2 to 20% from the measured one, and a soft crystal's coefficients, or those whose electrons' and atoms' parts largely cancel, can be much further off; none of those tests was on a magnet or was in r²SCAN+U."}, "notes": ["The coefficients are the independent ones of one structural domain, in Voigt's notation, with x along a and y in the plane of a and b. e is for a held strain, and d for a free crystal. Both change sign in the inverted crystal.", "The remaining notes are on the crystal's structure and ground state.", "r²SCAN's large moments can open a gap in a chalcogenide or pnictide of Fe, Co or Ni that is really a metal, as FeSe is, though a real gap may also be over twice as wide.", "r²SCAN can choose the wrong magnetic order, or give one to a crystal that really has none."], "caution": "The crystal's structure or ground state is in some doubt; see the notes after the results.", "structure": {"cell": {"a": 5.556}, "sites": [["Co", "3c", 0, 0.5, 0.5], ["Mn", "1b", 0.5, 0.5, 0.5], ["Se", "4e", 0.244, 0.244, 0.244]], "relaxed_in": "r²SCAN", "starting_structure": "a calculated one from the Alexandria database"}, "values": {"largest_longitudinal_e_C_per_m2": 0.26, "largest_longitudinal_d_pC_per_N": 6.1, "largest_shear_d_pC_per_N": 10.5, "size_of_hydrostatic_d_pC_per_N": 0.0, "largest_longitudinal_g_mV_m_per_N": 63.2, "largest_thickness_coupling_k2_percent": 1.2, "largest_shear_thickness_coupling_k2_percent": 2.4, "largest_clamped_film_e31f_C_per_m2": 0.23, "largest_harvesting_figure_GPa": 0.56, "e_C_per_m2": {"e14": -0.22}, "d_pC_per_N": {"d14": -10.5}, "elastic_constants_GPa": {"C11": 57.5, "C12": 18.4, "C44": 21.3}}, "ground_state": {"method": "r²SCAN", "program": "dft", "energy_above_hull_meV_per_atom": 66, "magnetic_order": "antiferromagnetic"}, "notes_on_the_results": {"notes": ["In r²SCAN the gap is under 0.3 eV, so the crystal was relaxed again in r²SCAN+U, with a U of 2.3 eV on Co and 1.7 eV on Mn. These results are for that crystal, and the structure that is given is the one from which it began. The new cell is 9.4% larger, and its gap on the k-mesh is 1.39 eV.", "Perturbation theory here doesn't take r²SCAN with spin, so the electronic permittivity, on which k² and g rest in part, is PBEsol+U's. HSE06 gave no electronic permittivity. The response to a field didn't converge with the k-points of our usual mesh, and no finer one was run. So PBEsol stood in for HSE06, with a U of 3.32 eV on Co and 3.9 eV on Mn. In our tests PBEsol+U's value was 8 to 34% above HSE06's in seven magnets, and 81% in one with a narrow gap, so it doesn't compare well with another crystal's in HSE06.", "The longitudinal e is largest in size along [111], at −0.26 C/m². Of that, −0.51 comes from the electrons with the atoms held, and +0.25 from the atoms' shifts, to which the vibration at 222 cm⁻¹ (64% Co and 35% Se, by kinetic energy) gives +0.38.", "A plate's most nearly longitudinal thickness vibration has a coupling k² of up to 1.2%, with the plate's normal along [111]. Along it, the static permittivity with the cell held is 10.6, and the stiffness against stretching is 60 GPa. A shear thickness vibration's k² is up to 2.4%, with the normal along [110]. Its motion is along (x, y, z) = (0.00, 0.00, 1.00), with an e of 0.22 C/m² in size and a stiffness at zero field of 21.3 GPa. The static permittivity along that normal is 10.6.", "In a film that its substrate holds in the plane, the transverse coefficient e₃₁,f, which is the charge on its faces for a stretch in the plane, is up to 0.23 C/m² in size, with the film's normal along (x, y, z) = (0.38, 0.38, 0.84). With that normal, e₃₁,f is +0.23 C/m² for a stretch along (x, y, z) = (0.71, −0.71, 0.00), against +0.02 for one across that. Of the +0.23, +0.46 comes from the electrons with the atoms held, and −0.23 from the atoms' shifts, to which the vibration at 222 cm⁻¹ (64% Co and 35% Se, by kinetic energy) gives −0.34. The harvesting figure e₃₁,f²/ε is up to 0.56 GPa, with the normal along (x, y, z) = (0.38, 0.38, 0.85), where the film's relative permittivity is 10.7.", "In size, the largest longitudinal d is 6.1 pC/N, along [111]. The largest voltage coefficient g of a plate with electrodes on its faces, which is d over the free crystal's permittivity, both along its normal, is 63.2 mV m/N, along [111]. The largest shear coefficient of any cut is 10.5 pC/N in size, with the field along [001], and the shear in the plane normal to the field. The crystal isn't polar, so an equal pressure on all sides gives no polarisation.", "In r²SCAN+U the crystal relaxed again to a volume 9% larger than the given structure's. So the given structure's own values may differ.", "For comparison, the crystal was relaxed again and calculated wholly in PBEsol, with a U of 3.32 eV on Co and 3.9 eV on Mn. Against the new cell's, its volume there is 6.9% smaller. Its gap on the k-mesh is then 0.75 eV. That gives a largest longitudinal e of 0.42 C/m² and d of 9.8 pC/N. That relaxation, and any run in PBEsol with phonons or Berry phases, count in this record's times, but not in its values.", "The remaining notes are on the crystal's structure and ground state.", "In its magnetic order, a distortion strains the crystal by up to 1.8% and shifts atoms by up to 0.06 Å, which is averaged out in the structure that is given."]}, "run_times": {"this_property": ["r²SCAN+U single point, 4 runs (16 atoms, spin-polarised): from 24 s (16 k-points, light settings) to 52 s (24 k-points) on 4 vCPUs (Intel Xeon), summing to 2.3 min.", "r²SCAN+U single point (16 atoms, 112 k-points, spin-polarised): 34 s on 16 vCPUs (Intel Xeon).", "r²SCAN+U search for the lowest filling of the orbitals, 2 runs (16 atoms, spin-polarised, light settings): 42 s (8 k-points) and 2.4 min (12 k-points) on 4 vCPUs (Intel Xeon).", "r²SCAN+U relaxation (16 atoms, 24 k-points, spin-polarised, 6 steps): 30 s on 16 vCPUs (Intel Xeon).", "r²SCAN+U single point with band energies, 3 runs (16 atoms, 112 k-points, spin-polarised): from 20 s (bands at 20 k-points) to 1.8 min (bands at 71 k-points) on 16 vCPUs, summing to 2.9 min.", "r²SCAN+U finite-difference Γ-point phonons with their ground state (16 atoms, 48 k-points, spin-polarised): 5.5 min on 16 vCPUs (AMD EPYC).", "r²SCAN+U single point with Berry-phase polarisation, 38 runs (16 atoms, spin-polarised): from 24 s to 2.3 min (both of those: 80 k-points) on 16 vCPUs, summing to 43 min.", "HSE06 single point (16 atoms, 12 k-points, spin-polarised): 4.2 min on 16 vCPUs (AMD EPYC).", "HSE06 DFPT permittivity and Born charges with their ground state (16 atoms, 12 k-points, spin-polarised): 74 min on 32 vCPUs (Intel Xeon).", "PBEsol+U single point, 6 runs (16 atoms, spin-polarised): from 10 s (16 k-points, light settings) to 41 s (24 k-points) on 4 vCPUs (Intel Xeon), summing to 2.3 min.", "PBEsol+U single point, 3 runs (16 atoms, spin-polarised): from 29 s (112 k-points) to 75 s (128 k-points) on 16 vCPUs (Intel Xeon), summing to 2.5 min.", "PBEsol+U search for the lowest filling of the orbitals, 3 runs (16 atoms, spin-polarised, light settings): from 14 s (12 k-points) to 77 s (8 k-points) on 4 vCPUs (Intel Xeon), summing to 2.2 min.", "PBEsol+U single point with band energies, 4 runs (16 atoms, spin-polarised): from 43 s (120 k-points, bands at 10 k-points) to 2.4 min (112 k-points, bands at 129 k-points) on 16 vCPUs (Intel Xeon), summing to 6.2 min.", "PBEsol+U DFPT permittivity and Born charges with their ground state (16 atoms, 72 k-points, further k-points of its own for the field's response, spin-polarised): 7.5 min on 16 vCPUs (Intel Xeon).", "PBEsol+U relaxation (16 atoms, 48 k-points, spin-polarised, 6 steps): 55 s on 16 vCPUs (Intel Xeon).", "PBEsol+U DFPT Γ-point phonons, permittivity and Born charges with their ground state (16 atoms, 120 k-points, further k-points of its own for the field's response, spin-polarised): 11 min on 16 vCPUs (Intel Xeon).", "PBEsol+U single point with Berry-phase polarisation, 9 runs (16 atoms, 288 k-points, spin-polarised): 79 s to 2.5 min each on 16 vCPUs (Intel Xeon), summing to 17 min.", "Together these used 67 vCPU-hours."]}}